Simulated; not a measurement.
{"formula": "Fe2CoPt4Cu", "space_group": "P4mm", "property": "relaxed structure and formation energy", "method": {"name": "r²SCAN", "program": "our DFT code", "known_error": "On magnetic metals in our tests, it missed measured formation enthalpies by 0.08 eV per atom and volumes by 2% on average. Its competing phases and elements may have used any of our builds. Put on one zero, their energies agreed within 0.13 meV per atom in nine of ten, but about one magnetic run in fifty ended in another state."}, "notes": ["A learned potential took the relaxation's first steps, and DFT finished it. No distortion of lower symmetry was looked for, except any that an order of spins or orbitals brings, so the crystal may be unstable against one.", "The values with spin–orbit coupling rest on a further run, with no atom moved and the spins started along c. All the others leave it out. In our tests on six compounds, our DFT code and VASP differed by 0.01 eV per atom on average in the coupling's effect on the formation energy.", "The hull is built from a list of measured and predicted phases of these elements, in the same method. Most of those were relaxed by a learned potential and then loosely by DFT, which in a few left the potential's cell as it was.", "In our tests the cohesive energies of 22 transition metals missed by 0.4 eV per atom on average, and a compound carries its elements' errors in proportion.", "The states at the Fermi level are averaged over about 0.1 eV.", "A label such as Fe1 counts that element's sites, in the structure's order.", "Our list of phases has no other structure of this formula, so none was compared.", "r²SCAN puts the magnetic metals Cr, Fe and Co too low in energy beside many of their compounds, so one that has been made can seem unstable, most of all where that element is among its competing phases. In our tests, the formation energies of CoSb, Co₂P, Zr₂Co, HfCo₂, FeGe, FeSi and Cr₃Si lay about 0.1 to 0.2 eV per atom above measured ones, but those of Pt's alloys with Cr or Fe (CrPt₃, FePt, FePt₃ and Fe₃Pt) lay about as far below.", "r²SCAN can give a metal moments that are too large, or that the real one lacks, and can choose the wrong order."], "values": {"formation_energy_eV_per_atom": -0.257, "energy_above_hull_meV_per_atom": 53, "cohesive_energy_eV_per_atom": 5.34, "band_gap_eV": 0.0, "states_at_fermi_level_per_eV_per_atom": 0.63, "unenhanced_sommerfeld_coefficient_mJ_per_K2_per_mol_of_atoms": 1.48, "density_g_per_cm3": 15.43, "volume_Å3_per_atom": 13.65, "magnetic_order": "ferromagnetic", "kind_of_order_is_decided_in_this_method": true, "net_moment_μB_per_formula_unit": 9.79, "formation_energy_with_spin_orbit_eV_per_atom": -0.244, "band_gap_with_spin_orbit_eV": 0.0, "states_at_fermi_level_with_spin_orbit_per_eV_per_atom": 0.63, "dimensions_of_bonding": 3, "is_polar": true, "nearest_neighbours_Å": {"Co–Pt": 2.62, "Fe–Pt": 2.65, "Pt–Cu": 2.65}, "neighbours": {"Fe1 and Fe2": "8 Pt at 2.65 to 2.69 Å and 4 Fe at 2.73 Å [cuboctahedron]", "Co": "8 Pt (4 at 2.62 and 4 at 2.66 Å) and 4 Co at 2.73 Å [cuboctahedron]", "Pt1": "8 Fe (4 at 2.68 and 4 at 2.69 Å) and 4 Pt at 2.73 Å [cuboctahedron]", "Pt2": "4 Co at 2.66 Å, 4 Fe at 2.68 Å and 4 Pt at 2.73 Å [cuboctahedron]", "Pt3": "4 Co at 2.62 Å, 4 Cu at 2.65 Å and 4 Pt at 2.73 Å [cuboctahedron]", "Pt4": "4 Fe at 2.65 Å, 4 Cu at 2.66 Å and 4 Pt at 2.73 Å [cuboctahedron]", "Cu": "8 Pt (4 at 2.65 and 4 at 2.66 Å) and 4 Cu at 2.73 Å [cuboctahedron]"}, "shortest_distances_of_other_pairs_Å": {"Co–Cu": 3.59, "Fe–Cu": 3.65, "Fe–Co": 3.7}, "lowest_mixture_of_other_formulas": [{"formula": "FeCoPt2", "space_group": "P4/mmm", "share_of_atoms": 0.5, "formation_energy_eV_per_atom": -0.293, "structure_is_from": "OQMD"}, {"formula": "FePt2Cu", "space_group": "I4/mmm", "share_of_atoms": 0.5, "formation_energy_eV_per_atom": -0.327, "structure_is_from": "OQMD"}], "energy_above_that_mixture_meV_per_atom": 53}, "structure": {"cell": {"a": 2.728, "c": 14.667}, "sites": [["Fe", "1a", 0, 0, 0], ["Fe", "1a", 0, 0, 0.2543], ["Co", "1a", 0, 0, 0.5065], ["Pt", "1b", 0.5, 0.5, 0.1275], ["Pt", "1b", 0.5, 0.5, 0.3813], ["Pt", "1b", 0.5, 0.5, 0.6272], ["Pt", "1b", 0.5, 0.5, 0.8763], ["Cu", "1a", 0, 0, 0.7513]], "relaxed_in": "r²SCAN", "before_relaxation": {"source": "a calculated one, made by putting other elements into a structure from the Materials Project or the Crystallography Open Database and relaxing it with the learned potential PET-OMat", "space_group": "P4mm", "cell": {"a": 2.727, "c": 14.882}, "sites": [["Fe", "1a", 0, 0, 0], ["Fe", "1a", 0, 0, 0.2532], ["Co", "1a", 0, 0, 0.5044], ["Pt", "1b", 0.5, 0.5, 0.1266], ["Pt", "1b", 0.5, 0.5, 0.3796], ["Pt", "1b", 0.5, 0.5, 0.6238], ["Pt", "1b", 0.5, 0.5, 0.877], ["Cu", "1a", 0, 0, 0.7501]]}}, "notes_on_the_results": {"notes": ["The formation energy is relative to ferromagnetic bcc Fe, ferromagnetic fcc Co (lower in r²SCAN than its usual form), fcc Pt and fcc Cu."]}, "run_times": {"relaxation_and_ground_state": ["The learned potential PET-OMat, first guess at the structure, which DFT may not use (8 atoms): 10 s on 4 vCPUs (AMD EPYC).", "Our DFT code, r²SCAN single point, 26 runs: from 12 s (8 atoms, 392 k-points, light settings) to 5.0 min (16 atoms, 392 k-points, spin-polarised) on 4 vCPUs, summing to 43 min.", "Our DFT code, r²SCAN single point (16 atoms, 200 k-points, spin-polarised, light settings): 26 s on 16 vCPUs (AMD EPYC).", "Our DFT code, r²SCAN relaxation, 4 runs (spin-polarised): from 55 s (8 atoms, 392 k-points, 5 steps) to 3.6 min (16 atoms, 196 k-points, 4 steps) on 4 vCPUs (Intel Xeon), summing to 8.3 min.", "Our DFT code, r²SCAN relaxation (16 atoms, 200 k-points, spin-polarised, 6 steps): 5 s on one H100 GPU.", "Our DFT code, r²SCAN single point, 4 runs (spin-polarised, light settings): from 85 s (8 atoms, 392 k-points) to 6.5 min (16 atoms, 196 k-points) on 4 vCPUs (Intel Xeon), summing to 13 min.", "Our DFT code, r²SCAN single point with band energies (8 atoms, 784 k-points, bands at 213 k-points, spin-polarised): 45 s on 16 vCPUs (AMD EPYC).", "Our DFT code, r²SCAN single point with density of states (8 atoms, 162 k-points, 1,296-point k-mesh for the density of states, spin-polarised): 61 s on 4 vCPUs (Intel Xeon 6975P-C).", "Our DFT code, r²SCAN+SOC single point with density of states (8 atoms, 162 k-points, 1,296-point k-mesh for the density of states): 95 s on 16 vCPUs (Intel Xeon 6975P-C).", "Together these used 5.2 vCPU-hours and 5 s of an H100."]}}